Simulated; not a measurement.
{"material": "Ag₃Sn", "family": "compounds of solder joints and wire bonds", "design": {"compound": "Ag3Sn", "pad": "Ag", "solder": "Sn"}, "formula": "Ag3Sn", "started_from": "a measured structure of the plain compound (Fairhurst and Cohen, Acta Crystallographica B, 1972; Crystallography Open Database 9011118)", "space_group_of_that_start": "Pmmn", "method": "r²SCAN, at 0 K, with the cell and atoms relaxed and without spin–orbit coupling", "check_against_measurements": {"summary": "For plain compounds the change of volume passed its check against diffraction, where differences between two missed by 1.6 percentage points (root mean square, 106 crystals), or 2.1 for those of Fe and Co (19). Differences in the heat missed calorimetry's by 11 kJ for each mole of atoms on 44 crystals, and by 9 on 8 of Fe and Co. Young's modulus was compared with measurements on 15, one of them calculated in another structure, while Fe₃Al, tried later, gave no value. The energy above rivals is unchecked.", "properties": {"change of volume": {"bar": "met", "least_change_taken_as_resolved": "2.2 percentage points"}, "heat of reaction": {"bar": "missed, with an error in a change of 11 kJ for each mole of atoms, against a bar of 8 and 27 for predicting no change", "least_change_taken_as_resolved": "11.1 kJ/mol of atoms"}, "Young's modulus": {"bar": "missed, with an error in a ratio of a factor of 1.33, against a bar of 1.22 and 1.58 for predicting no change", "least_change_taken_as_resolved": "34%"}}}, "warnings": "The compound is in the lowest of the ordered structures that were tried, which isn't always the one that is known, and it may form only when hot or under pressure. Most measured compounds of Cu, Ni, Fe and Co give out more heat than is calculated, so a positive heat needn't mean that one doesn't form. The rivals are the elements and a list of binary compounds, calculated in the same way, with no solid solutions or ternary compounds. Phonons aren't tested.", "volume_change_on_forming_from_the_solid_elements_percent": -5.2, "heat_of_formation_kJ_per_mole_of_atoms": -1.29, "energy_above_its_rivals_kJ_per_mole_of_atoms": -1.29, "rivals_lowest_mixture_by_shares_of_the_atoms": {"Ag": 0.75, "Sn": 0.25}, "largest_move_of_an_atom_on_relaxing_angstrom": 0.01, "largest_strain_of_the_cells_shape_percent": 0.5, "passes_the_test_of_stability": true, "test_of_stability": "On relaxing, no atom moves by over 0.6 Å and the cell's shape strains by at most 12%. The crystal also lies at most 5 kJ for each mole of atoms above its rivals, or, if the compound without additives already lies above its own rivals, at most 5 kJ more than that.", "volume_cubic_angstrom_per_atom": 18.824, "density_g_per_cm3": 9.754, "structure_before_relaxing": {"cell_angstrom": [[4.78, 0.0, 0.0], [0.0, 5.968, 0.0], [0.0, 0.0, 5.184]], "symbols": ["Ag", "Ag", "Ag", "Ag", "Ag", "Ag", "Sn", "Sn"], "fractional_positions": [[0.0, 0.0, 0.1723], [0.5, 0.5, 0.8277], [0.0, 0.75, 0.6631], [0.5, 0.75, 0.3369], [0.0, 0.25, 0.6631], [0.5, 0.25, 0.3369], [0.0, 0.5, 0.1687], [0.5, 0.0, 0.8313]]}, "structure_after_relaxing": {"cell_angstrom": [[4.8049, 0.0, 0.0], [0.0, 6.0331, 0.0], [0.0, 0.0, 5.195]], "symbols": ["Ag", "Ag", "Ag", "Ag", "Ag", "Ag", "Sn", "Sn"], "fractional_positions": [[0.0, 0.0, 0.17395], [0.5, 0.5, 0.82605], [-0.0, 0.75045, 0.66363], [0.5, 0.74955, 0.33637], [0.0, 0.24955, 0.66363], [0.5, 0.25045, 0.33637], [0.0, 0.5, 0.16946], [0.5, 0.0, 0.83054]]}, "hill_moduli_GPa": {"young": 72.1, "bulk": 88.7, "shear": 26.4}, "elastic_constants_in_the_relaxed_structures_axes_GPa": [[131.3, 70.2, 72.8, 0.0, 0.0, 0.0], [70.2, 117.3, 73.8, 0.0, 0.0, 0.0], [72.8, 73.8, 116.7, 0.0, 0.0, 0.0], [0.0, 0.0, 0.0, 23.4, 0.0, 0.0], [0.0, 0.0, 0.0, 0.0, 28.8, 0.0], [0.0, 0.0, 0.0, 0.0, 0.0, 31.7]], "elasticity": "Voigt order xx, yy, zz, yz, xz, xy, with engineering shears, from stresses under strains of about 1% with the atoms relaxed. The moduli are Hill's means for random grains.", "run_times": ["r²SCAN relaxation of the cell, 2 runs (8 atoms): 58 to 199 s each on 16 vCPUs (AMD EPYC, Intel Xeon).", "r²SCAN relaxation in a strained cell, 9 runs (8 atoms): 62 to 250 s each on 16 vCPUs (AMD EPYC, Intel Xeon).", "r²SCAN bands in the DFT code (8 atoms): 33 s on 16 vCPUs (AMD EPYC)."]}